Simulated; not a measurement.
{"formula": "MgHf2Co2", "space_group": "P4/mbm", "property": "magnetic ground state among collinear orders", "method": {"name": "r²SCAN", "program": "dft", "known_error": "On metals of V to Ni other than oxides and halides in our tests, it told rightly whether a magnet has a net moment or is an antiferromagnet in 82 of 96, made strong magnets' net moments 14% too large on average, and gave moments to 13 of 22 that have no magnetic order. Its competing phases and elements may have used any of our builds. Put on one zero, their energies agreed within 0.13 meV per atom in nine of ten, but about one magnetic run in fifty ended in another state."}, "notes": ["The moments are spins alone, and a site's is that within a sphere whose radius is about 0.4 of its atom's shortest bond.", "The values with spin–orbit coupling rest on a further run, with no atom moved and the spins started along c. All the others leave it out.", "r²SCAN puts the magnetic metals Cr, Fe and Co too low in energy beside many of their compounds, so one that has been made can seem unstable, most of all where that element is among its competing phases.", "Plain r²SCAN's moments in the antiferromagnetic metals that we tested were about right where the measured ones are large, but 1 to 2 μB too high where those are about 2 μB or less. Plain r²SCAN also gives moments, small or large, to many metals that have no magnetic order."], "caution": "Some of these results are doubtful; see the notes after them.", "structure": {"cell": {"a": 7.294, "c": 3.133}, "sites": [["Mg", "2a", 0, 0, 0], ["Hf", "4h", 0.1565, 0.6565, 0.5], ["Co", "4g", 0.3631, 0.8631, 0]], "relaxed_in": "r²SCAN", "starting_structure": "a calculated one from the Alexandria database"}, "values": {"magnetic_order": "antiferromagnetic", "kind_of_order_is_decided_in_this_method": true, "net_moment_μB_per_formula_unit": 0.0, "site_moments_μB": {"Co": [0.91, -0.91]}, "with_spin_orbit": {"sizes_of_spin_moments_μB": {"Co": 0.91}}, "without_it_on_the_same_k_points": {"sizes_of_spin_moments_μB": {"Co": 0.92}}, "list_of_orders": [{"order": "the ground state's order (spins opposed in none of the Co–Co pairs at 2.78 Å, none at 3.13 Å, all at 4.00 Å and none at 5.66 Å)", "energy_meV_per_magnetic_atom": -23}, {"order": "spins opposed in all of the Co–Co pairs at 2.78 Å, none at 3.13 Å, half at 4.00 Å and all at 5.66 Å", "energy_meV_per_magnetic_atom": -13.9}, {"order": "spins opposed in half of the Co–Co pairs at 2.78 Å, none at 3.13 Å, half at 4.00 Å and half at 5.66 Å", "energy_meV_per_magnetic_atom": -13.7}, {"order": "spins opposed in all of the Co–Co pairs at 2.78 Å, none at 3.13 Å, half at 4.00 Å and none at 5.66 Å", "energy_meV_per_magnetic_atom": -10.3}, {"order": "parallel spins (0.7 μB on Co)", "energy_meV_per_magnetic_atom": 0}]}, "ground_state": {"method": "r²SCAN", "program": "dft", "energy_above_hull_meV_per_atom": 172}, "notes_on_the_results": {"notes": ["By their coarse meshes of k-points, the list's energies can be several meV off.", "Spins are parallel out to 3.13 Å, and opposed in all of the Co–Co pairs at 4.00 Å and in none at 4.22 Å. The spins form (100) layers 1.6 to 2.0 Å apart, two up and two down.", "This is the lowest state found from 12 collinear starts. The list's distances and energies, per Co, are from rougher runs with fewer k-points, on the structure relaxed from parallel spins. With the two compared states relaxed and with the full k-points, this state lies 24 meV per Co below parallel spins. The list leaves out further states, from −6.4 up."]}}